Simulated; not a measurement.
{"material": "amorphous In₅₄Zn₄₆ oxide", "nominal_atomic_percent": {"In": 23.79, "O": 55.95, "Zn": 20.26}, "how_its_cells_were_made": "The learned potential PET-MAD-S 1.6 cooled 6 melts of about 101 atoms (starting temperature 3000 to 3300 K) at 66 to 650 K/ps, with its pressure corrected to DFT's, to 45% of their starting temperature, and then to 300 K in a few ps. VASP, in r²SCAN+rVV10 without spin, then relaxed each glass's atoms and volume at 0 K. Springs kept the hot anions from pairing. So fast a quench leaves more disorder than a real glass has, and the composition may really crystallise or unmix.", "cell": "Number 2 of 6. One cell's values scatter about the glass's.", "atoms_in_the_cell": {"In": 24, "O": 57, "Zn": 21}, "structure": {"method": "A learned potential's quench, last relaxed in r²SCAN+rVV10 by our DFT code.", "cubic_cell_side_angstrom": 10.962, "positions_angstrom": {"In": [[1.28, 3.05, 3.25], [1.84, 10.06, 7.24], [10.76, 5.14, 8.61], [4.03, 7.64, 7.47], [5.96, 5.33, 4.81], [7.37, 2.23, 5.32], [1.52, 0.97, 10.23], [6.81, 1.57, 1.75], [7.88, 9.93, 10.4], [2.75, 9.04, 1.39], [6.7, 1.75, 9.24], [9.09, 6.6, 0.5], [3.72, 0.39, 4.02], [0.52, 6.32, 2.71], [6.04, 4.61, 0.74], [3.66, 4.18, 9.33], [0.22, 8.72, 10.32], [9.95, 1.72, 8.3], [8.78, 3.72, 3.01], [2.45, 5.32, 5.78], [10.82, 7.95, 6.39], [8.28, 10.22, 2.86], [3.56, 5.67, 2.38], [6.92, 8.27, 5.68]], "O": [[6.52, 10.24, 6.14], [3.9, 4.69, 4.34], [4.01, 5.3, 0.37], [9.05, 1.13, 6.32], [6.38, 3.85, 6.6], [0.84, 2.06, 5.11], [10.79, 7.6, 1.15], [10.8, 2.28, 10.32], [10.46, 2.63, 2.28], [7.03, 6.37, 0.23], [0.96, 4.8, 4.44], [7.52, 8.5, 3.7], [2.39, 7.31, 2.65], [1.11, 0.84, 8.17], [3.05, 2.07, 2.91], [7.31, 9.09, 1.27], [2.66, 2.72, 10.55], [10.15, 4.99, 10.58], [5.73, 3.73, 9.65], [1.62, 4.65, 1.83], [5.33, 0.19, 2.62], [7.92, 1.25, 3.53], [8.74, 8.56, 6.8], [8.32, 3.0, 8.98], [8.49, 0.47, 0.95], [3.07, 0.38, 6.02], [5.18, 2.87, 1.54], [5.24, 7.07, 5.9], [10.69, 5.9, 6.7], [3.8, 9.62, 8.03], [2.27, 7.23, 6.45], [8.42, 5.77, 8.21], [2.24, 8.33, 10.51], [10.28, 10.66, 3.25], [9.16, 8.23, 10.01], [6.72, 3.66, 3.75], [9.34, 5.69, 2.5], [2.37, 10.07, 3.1], [9.0, 3.74, 5.13], [7.81, 3.41, 1.1], [5.19, 1.77, 5.09], [7.75, 6.34, 5.16], [1.75, 5.19, 9.51], [6.55, 8.69, 9.1], [3.31, 0.04, 0.14], [4.72, 8.26, 0.9], [0.45, 9.9, 5.69], [0.11, 3.34, 7.58], [3.09, 3.71, 7.17], [10.72, 7.66, 4.21], [5.66, 5.96, 2.68], [5.0, 1.31, 8.15], [4.41, 6.36, 9.0], [0.43, 10.56, 0.35], [8.38, 0.28, 8.84], [0.55, 8.74, 8.24], [6.06, 0.34, 10.65]], "Zn": [[9.21, 3.25, 10.79], [2.84, 6.6, 10.35], [8.9, 7.1, 3.79], [6.39, 7.58, 2.02], [10.35, 0.82, 1.51], [1.06, 3.99, 0.07], [10.81, 3.72, 5.7], [4.87, 10.9, 6.72], [0.72, 9.36, 3.78], [5.61, 7.43, 10.22], [4.8, 3.0, 3.54], [10.46, 0.61, 5.01], [8.79, 5.31, 6.34], [8.24, 10.45, 7.06], [4.46, 10.7, 9.53], [8.09, 7.65, 8.46], [7.03, 4.49, 8.38], [3.68, 1.79, 1.02], [5.45, 10.0, 1.16], [1.85, 2.13, 6.82], [4.73, 2.76, 6.71]]}}, "density": {"method": "The volume that VASP's r²SCAN+rVV10 gave after the learned potential's quench.", "known_error": "It was 4% from the measured density (root mean square) in 45 oxide glasses and dense films.", "g_per_cm3": 6.35}, "thermal_conductivity": {"method": "Calculated by the harmonic theory of Allen and Feldman, in r²SCAN+rVV10 without spin, by our plane-wave PAW DFT code. That relaxed the cell's atoms again at its volume, to 0.003 eV/Å, and found its force constants by perturbation theory, at 500 eV and Γ. They were interpolated to 4×4×4 wavevectors, with the long-ranged forces of the Born charges. A mode's diffusivity sums its couplings to the others by the heat flux, and we gave that sum's delta function a Gaussian's standard deviation of 0.92 meV, which is four spacings of the lower half of the modes. The modes have Bose–Einstein statistics, and the structure is frozen at every temperature. Anharmonicity, the long free paths of sound waves, any electrons' heat and a film's interfaces are left out.", "known_error": "It usually reads low, and it failed its check on films. For about 55 bulk oxide glasses at room temperature, it gave a median 0.8 of the measured value, and 0.65 to 1.1 for eight in ten. About a quarter of those were measured as diffusivities, which we multiplied by our own heat capacities. For 19 oxide and nitride films the median was 0.8 too, but that range was 0.5 to 1.6, and it predicted the changes between one laboratory's films no better than assuming none. In–Zn and In–Ga–Zn oxides read 0.45 to 0.75, and no oxide of Hf or Zr could be checked. Other temperatures are nearly unchecked, and the cold values can be much lower still, as Si₃N₄'s was at 100 K.", "at_300_k_w_per_m_k": 0.788, "along_x_y_and_z_at_300_k_w_per_m_k": [0.816, 0.778, 0.771], "by_temperature_w_per_m_k": {"100 K": 0.464, "150 K": 0.597, "200 K": 0.686, "250 K": 0.747, "300 K": 0.788, "400 K": 0.837, "500 K": 0.864, "600 K": 0.879}}, "dielectric_response": {"method": "Perturbation theory in r²SCAN+rVV10 by our DFT code, on a shifted 2×2×2 mesh, with the ions' part from the harmonic modes at Γ. One soft mode can dominate that part in a cell.", "known_error": "These weren't themselves checked against measurements. In 356 oxide cells both constants were a median 2% above those of a method in VASP, whose static constant erred by about 25% against measured oxides. That one was 1.6 to 1.8 times too high for five of nine films with much La or Zr, and only 0.4 to 0.6 of the four highest measured constants, those of Nb₂O₅, SrTa₂O₆, LaLuO₃ and a bismuth borate.", "electronic_dielectric_constant": 4.57, "static_dielectric_constant": 14.3, "mean_born_charges_e": {"In": 3.21, "O": -2.13, "Zn": 2.12}}, "notes_on_the_results": {"remarks": ["4 of the 6 melts showed Bragg peaks at first, and ended amorphous only when cooled again, faster."]}, "run_times": ["r²SCAN+rVV10 relaxation, perturbation theory with a field and Allen–Feldman sums in our DFT code (102 atoms): 668 s on 16 vCPUs (AMD EPYC)."]}